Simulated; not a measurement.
{"formula": "C12H12CrO6", "space_group": "R3", "property": "spin–orbit splittings at the band edges", "method": {"name": "r²SCAN with spin–orbit coupling", "program": "dft", "known_error": "In our tests on 11 semiconductors with no atom heavier than tellurium, r²SCAN's split-off energies were typically 5% under the measured ones (in Carrier and Wei, arXiv:cond-mat/0403409), while its gaps are usually too narrow, and its spin splittings have had only one test against measurement (Sakano et al., arXiv:1205.3005)."}, "notes": ["The bands, and so the gap, were made self-consistent with spin–orbit coupling, with no atom moved.", "Coordinates of k are in the reciprocal axes of the conventional cell.", "The remaining notes are on the crystal's structure and ground state.", "In a crystal of molecules, the gap in r²SCAN+rVV10 was typically 35 to 45% narrower than by G₀W₀ in our tests."], "values": {"r²SCAN_gap_without_the_coupling_eV": 3.55, "r²SCAN_gap_with_the_coupling_eV": 3.54, "valence_top_at": "near k = (0, 0, 0.38)", "conduction_bottom_at": "near k = (0, 0, 0.19)", "valence_spin_splitting_meV": 27, "conduction_spin_splitting_meV": 1}, "structure": {"cell": {"a": 12.282, "c": 6.762}, "sites": [["Cr", "3a", 0, 0, -0.0056], ["H", "9b", 0.0087, 0.317, 0.3331], ["H", "9b", 0.0226, 0.5705, 0.8225], ["H", "9b", 0.0325, 0.5417, 0.075], ["H", "9b", 0.2136, 0.7805, 0.9079], ["C", "9b", 0.043, 0.906, 0.8408], ["C", "9b", 0.0641, 0.1327, 0.251], ["C", "9b", 0.0593, 0.5285, 0.9262], ["C", "9b", 0.1321, 0.0676, 0.2507], ["O", "9b", 0.0033, 0.399, 0.8835], ["O", "9b", 0.0712, 0.8438, 0.7492]], "relaxed_in": "r²SCAN+rVV10", "starting_structure": "a measured one from the Crystallography Open Database"}, "ground_state": {"method": "r²SCAN+rVV10", "program": "dft", "energy_above_hull_meV_per_atom": 294, "magnetic_order": "none"}, "notes_on_the_results": {"notes": ["Without the coupling, neither edge is a threefold level that lies clear of the other bands, so no split-off energy is given.", "Spins at the valence edge: the band's two branches lie 27 meV apart, with their spins along [0 0 1]. The edge is a valley away from the k-points at which time reversal makes them meet, so it has no linear coefficient. Of such points the band comes nearest to the edge at the zone-boundary point k = (0.5, 0, 0.5), 23 meV lower, near which its branches part by 2αk, with α of 0.11 eV Å roughly along [2 1 2] and next to nothing across it.", "Spins at the conduction edge: the band's two branches lie within 1 meV of each other. The edge lies 0.174 Å⁻¹ from Γ, where time reversal makes them meet, and 7.9 meV lower than the band there. That is more than the splitting, so the edge has been moved by something else, and no linear coefficient describes it.", "The remaining notes are on the crystal's structure and ground state.", "Its volume ends 8% smaller than in the measured structure from which it began. The calculation leaves out thermal and zero-point expansion."]}, "run_times": {"this_property": ["r²SCAN single point (31 atoms, 32 k-points): 16 s on 4 vCPUs (AMD EPYC).", "r²SCAN single point (31 atoms, 135 k-points): 11 s on 16 vCPUs (AMD EPYC).", "r²SCAN single point with band energies, 3 runs (31 atoms, 32 k-points): from 8 s (bands at 42 k-points) to 11 s (bands at 38 k-points) on 16 vCPUs (AMD EPYC), summing to 27 s.", "r²SCAN+SOC single point with band energies (31 atoms, 32 k-points, with a search for the band edges over many further k-points): 33 s on 16 vCPUs (AMD EPYC).", "Together these used 20 vCPU-minutes."]}}